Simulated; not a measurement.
{"formula": "Zr2NiGa8", "space_group": "P4/mmm", "property": "optical response and colour of a metal", "method": {"name": "r²SCAN", "program": "dft", "known_error": "In our tests on 21 metals, its reflectance near 633 nm missed the measured one by 4 percentage points in the median, but by 19 to 28 in copper, TiN and AuAl₂, and in an earlier test by 38 in VN."}, "notes": ["The spectrum is that of independent particles, without local fields or spin–orbit coupling. The free electrons' damping isn't calculated, but taken as 0.1 eV. The transitions between bands are smeared by 0.1 eV, and their lifetimes, which would smooth peaks and dips, are left out.", "A reflectance is a flat surface's at normal incidence, and the colour is that of its mirror reflection in daylight. They and ε are means over polarisations. The film is free-standing and has that mean ε, and the sunlight is AM1.5G. The sphere is far smaller than the wavelength, and a value for a range is a mean over photon energy.", "The lowest plasmon is taken as the first energy at which ε₁ rises through zero with an ε₂ under 2, or under 5 if that zero is sharp. The strongest peak of energy loss can lie far higher. Over 8 eV ε₁ often grazes zero, so the plasmon can be many eV wide, and another zero could have counted. Its energy hasn't been tested against measurement."], "structure": {"cell": {"a": 4.113, "c": 10.683}, "sites": [["Zr", "2g", 0, 0, 0.315], ["Ni", "1a", 0, 0, 0], ["Ga", "2e", 0, 0.5, 0.5], ["Ga", "2h", 0.5, 0.5, 0.3045], ["Ga", "4i", 0, 0.5, 0.1218]], "relaxed_in": "r²SCAN", "starting_structure": "a calculated one from the Alexandria database"}, "values": {"unscreened_plasma_energy_of_free_electrons_eV": 4.77, "least_unscreened_plasma_energy_over_polarisations_eV": 3.45, "polarisation_of_plasmon_and_onset": "across c", "lowest_plasmon_eV": 15.22, "interband_onset_eV": null, "reflectance_percent": {"450 nm": 56, "550 nm": 56, "633 nm": 56, "650 nm": 57}, "permittivity_at_633_nm": {"ε1": -2.5, "ε2": 20}, "interband_ε2": {"0.5 eV": 131, "0.75 eV": 64, "1 eV": 37, "1.25 eV": 32, "1.5 eV": 27, "2 eV": 20, "3 eV": 20, "5 eV": 11}, "plasmonic_quality_−ε1/ε2_at_633_nm": 0.12, "colour_CIELAB": {"L*": 79, "a*": 1, "b*": 0, "C*": 1}, "sunlight_absorbed_by_an_opaque_piece_percent": 35, "daylight_through_a_10_nm_film_percent": 21, "width_of_hyperbolic_range_eV": 0.0, "absorption_of_a_small_sphere_in_water_um2_per_um3": {"400 to 700 nm": 13, "700 to 1350 nm": 4.4}, "mean_interband_ε2_from_800_to_2500_nm": 51}, "ground_state": {"method": "r²SCAN", "program": "dft", "energy_above_hull_meV_per_atom": 34, "magnetic_order": "none"}, "notes_on_the_results": {"notes": ["The free electrons' plasma energy is 4.77 eV (5.3 across c and 3.4 along c). The plasmon is given for light polarised across c, where the crystal conducts best. With the transitions between bands, the lowest plasmon lies at 15.22 eV, where that polarisation's ε₁ rises through zero and ε₂, with the free electrons' part, is 0.26.", "For light polarised across c, the ε₂ of the transitions between bands is already over 1 at 0.3 eV, the lowest energy that is looked at, so no onset is given. A clear window, in which it stays under 1 just above the plasmon, is looked for only where the plasmon lies under 5 eV.", "At 633 nm, depending on the polarisation, it reflects 55% across c and 59% along c, a contrast of 3 points by the unrounded values.", "The absorption of a small sphere of it in water has no strong, clear peak between 0.5 and 5 eV, but rises to 50 μm² per μm³ by 5 eV. The sphere's plasmon needs ε₁ near −3.5 and a small ε₂.", "From 2.36 eV to 2.59 eV, ε₁ is negative for one polarisation and positive for another, and that is the widest of several such stretches. But to count as hyperbolic it has to be larger in size than ε₂ in both, and no such range is 0.05 eV wide. Within that stretch it comes nearest at 2.48 eV, where ε is −0.95 + 18i across c and 1.3 + 25i along c."]}, "run_times": {"this_property": ["r²SCAN single point with independent-particle optics (11 atoms, 324 k-points, 162-point k-mesh for the optics, 145 bands, k·p interpolation between the k-points): 1.8 min on 4 vCPUs (AMD EPYC)."]}}